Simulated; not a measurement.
{"formula": "Li2O2", "space_group": "P4_2/mnm", "property": "band gap", "method": {"name": "HSE06, without phonons or spin–orbit coupling, but for the values that name the coupling", "program": "dft", "known_error": "In our tests on crystals other than halides to which it gave 4 to 6 eV, HSE06 missed 14 measured band gaps by 0.4 eV on average, nearly always too narrow, and 28 edges of absorption by as much, either way."}, "caution": "The crystal's structure or ground state is in some doubt; see the notes after the results.", "values": {"band_gap_eV": 5.41, "gap_type": "indirect", "valence_top_at": "Γ", "conduction_bottom_at": "A", "least_direct_gap_eV": 5.82, "least_direct_gap_at": "A", "band_gap_with_spin_orbit_eV": 5.41}, "measured": ["Measured on Li2O2 (P63/mmc): optical gap 3.0 eV (powder, 295 K, UV/Vis diffuse reflectance)."], "structure": {"cell": {"a": 4.729, "c": 3.437}, "sites": [["Li", "4f", 0.2365, 0.2365, 0], ["O", "4g", 0.3871, 0.6129, 0]], "relaxed_in": "r²SCAN", "starting_structure": "a calculated one from the Alexandria database"}, "ground_state": {"method": "r²SCAN", "program": "dft", "energy_above_hull_meV_per_atom": 46, "band_gap_eV": 3.85, "magnetic_order": "none"}, "notes_on_the_results": {"notes": ["Spin–orbit coupling doesn't change the gap in r²SCAN on this structure, and so is taken not to change HSE06's.", "The remaining notes are on the crystal's structure and ground state.", "The crystal lies 46 meV per atom above another structure of this formula, one from the Materials Project in space group P6_3/mmc."]}, "run_times": {"this_property": ["HSE06 single point with band energies (8 atoms, 64 k-points, bands at 2 k-points): 9 s on 16 vCPUs (AMD EPYC).", "r²SCAN+SOC single point with band energies (8 atoms, 175 k-points, with a search for the band edges over many further k-points): 4 s on 16 vCPUs (AMD EPYC).", "Together these used 3.5 vCPU-minutes.", "Of these, the runs added for a study of the band edges with spin–orbit coupling (methods run: r²SCAN+SOC) used 64 vCPU-seconds.", "A calculation may also rest on runs that weren't added for it."]}}